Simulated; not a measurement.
{"formula": "K2Zn2Be3F12", "space_group": "P2_13", "property": "phonon spectrum", "method": {"name": "harmonic phonons by finite displacements in r²SCAN", "program": "Our DFT code for the forces and phonopy 4.13 for the interpolation, with our own scripts for the force constants and sums", "known_error": "In our tests of r²SCAN, 11 of 136 crystals with a measured structure had an imaginary mode, and in 7 crystals whose lowest mode was at 20i to 73i cm⁻¹, VASP's lay within 9 cm⁻¹ of it."}, "notes": ["The force constants are from frozen waves at 4 distinct wavevectors, on a superlattice that is at least 19 Å across.", "The LO–TO splitting is from Born charges and ε∞ found by perturbation theory in our DFT code with r²SCAN.", "The optical frequencies at Γ are without the shift of the longitudinal modes.", "The zone's boundary is listed only where a wave doubles the cell.", "The dispersion's lines are in the reciprocal axes of the conventional cell, and run from Γ up to the wave that doubles the primitive cell. A point with * is interpolated, which is least sure for the lowest branches, and can make a real mode imaginary. At ζ = 0 the longitudinal modes have their shift for that direction. A mode with * that lies below the lowest calculated one may be the interpolation's own error. Only the lowest and the highest modes are listed, and … stands for the rest.", "A negative frequency is an imaginary one.", "The remaining notes are on the crystal's structure and ground state.", "The gap of a halide in r²SCAN is typically 25 to 35% too narrow, by our tests."], "caution": "Some of these results are doubtful; see the notes after them.", "values": {"has_imaginary_modes": true, "most_imaginary_frequency_cm-1": -34, "most_imaginary_at": "M", "highest_frequency_cm-1": 933, "optical_frequencies_at_gamma_cm-1": [-27, -27, -27, 7, 7, 37, 37, 37, 51, 51, 51, 56, 56, 56, 56, 57, 57, 66, 66, 66, 66, 66, 69, 72, 72, 72, 81, 81, 81, 85, 85, 86, 86, 86, 88, 88, 88, 88, 90, 90, 90, 94, 94, 95, 95, 95, 102, 105, 105, 105, 107, 115, 115, 115, 116, 116, 126, 126, 126, 129, 133, 133, 133, 136, 136, 136, 140, 140, 140, 144, 151, 151, 151, 153, 153, 155, 155, 155, 163, 163, 163, 168, 169, 169, 175, 175, 175, 180, 180, 180, 187, 187, 187, 200, 200, 200, 207, 209, 209, 209, 213, 213, 217, 217, 217, 221, 221, 227, 227, 227, 243, 243, 243, 248, 248, 248, 248, 258, 258, 258, 261, 261, 261, 269, 272, 272, 278, 278, 278, 296, 296, 302, 302, 302, 307, 307, 307, 315, 315, 315, 320, 368, 368, 375, 375, 375, 381, 381, 381, 397, 404, 404, 404, 414, 414, 421, 421, 421, 429, 429, 429, 432, 437, 437, 437, 448, 448, 448, 454, 454, 454, 459, 459, 467, 467, 467, 476, 608, 608, 608, 616, 616, 617, 617, 617, 619, 619, 619, 641, 761, 761, 766, 766, 766, 774, 774, 774, 794, 799, 799, 799, 811, 811, 820, 820, 820, 832, 832, 832, 833, 848, 848, 848, 855, 855, 858, 858, 858, 896, 896, 896, 902, 922, 922, 922], "highest_longitudinal_frequency_at_gamma_cm-1": 929, "frequencies_at_zone_boundary_cm-1": {"M": [-34, -34, -32, -32, 3, 3, 28, 28, 43, 43, 48, 48, 54, 54, 56, 56, 62, 62, 64, 64, 67, 67, 72, 72, 73, 73, 74, 74, 77, 77, 79, 79, 81, 81, 83, 83, 85, 85, 87, 87, 94, 94, 97, 97, 97, 97, 99, 99, 101, 101, 104, 104, 107, 107, 109, 109, 113, 113, 120, 120, 123, 123, 126, 126, 131, 131, 138, 138, 139, 139, 144, 144, 149, 149, 151, 151, 154, 154, 155, 155, 158, 158, 166, 166, 167, 167, 170, 170, 174, 174, 180, 180, 184, 184, 187, 187, 200, 200, 204, 204, 208, 208, 209, 209, 213, 213, 214, 214, 225, 225, 231, 231, 239, 239, 248, 248, 254, 254, 254, 254, 259, 259, 261, 261, 266, 266, 268, 268, 273, 273, 284, 284, 295, 295, 302, 302, 306, 306, 307, 307, 316, 316, 318, 318, 370, 370, 373, 373, 380, 380, 386, 386, 393, 393, 400, 400, 416, 416, 417, 417, 421, 421, 430, 430, 436, 436, 440, 440, 449, 449, 453, 453, 457, 457, 457, 457, 468, 468, 472, 472, 606, 606, 607, 607, 615, 615, 616, 616, 628, 628, 629, 629, 761, 761, 763, 763, 772, 772, 782, 782, 788, 788, 813, 813, 817, 817, 819, 819, 824, 824, 825, 825, 846, 846, 852, 852, 856, 856, 859, 859, 883, 883, 902, 902, 922, 922, 932, 932], "X": [-28, -28, -27, -27, -12, -12, 35, 35, 38, 38, 44, 44, 50, 50, 56, 56, 58, 58, 62, 62, 66, 66, 69, 69, 71, 71, 73, 73, 77, 77, 80, 80, 81, 81, 83, 83, 84, 84, 89, 89, 91, 91, 92, 92, 98, 98, 100, 100, 104, 104, 104, 104, 111, 111, 112, 112, 115, 115, 120, 120, 125, 125, 127, 127, 131, 131, 139, 139, 139, 139, 144, 144, 147, 147, 150, 150, 150, 150, 156, 156, 159, 159, 161, 161, 166, 166, 171, 171, 178, 178, 180, 180, 183, 183, 194, 194, 197, 197, 203, 203, 207, 207, 211, 211, 214, 214, 217, 217, 223, 223, 233, 233, 240, 240, 244, 244, 250, 250, 252, 252, 259, 259, 262, 262, 264, 264, 270, 270, 275, 275, 286, 286, 297, 297, 300, 300, 304, 304, 309, 309, 316, 316, 318, 318, 368, 368, 370, 370, 384, 384, 389, 389, 393, 393, 400, 400, 414, 414, 419, 419, 424, 424, 429, 429, 434, 434, 441, 441, 448, 448, 452, 452, 455, 455, 460, 460, 464, 464, 473, 473, 607, 607, 612, 612, 612, 612, 618, 618, 619, 619, 634, 634, 760, 760, 763, 763, 771, 771, 786, 786, 788, 788, 812, 812, 816, 816, 818, 818, 823, 823, 833, 833, 843, 843, 851, 851, 858, 858, 860, 860, 884, 884, 904, 904, 921, 921, 928, 928], "R": [-26, -26, -26, -26, 27, 27, 27, 27, 45, 45, 45, 45, 49, 49, 49, 49, 63, 63, 63, 63, 71, 71, 71, 71, 71, 71, 71, 71, 79, 79, 79, 79, 85, 85, 85, 85, 85, 85, 85, 85, 90, 90, 90, 90, 97, 97, 97, 97, 107, 107, 107, 107, 108, 108, 108, 108, 120, 120, 120, 120, 122, 122, 122, 122, 139, 139, 139, 139, 141, 141, 141, 141, 148, 148, 148, 148, 154, 154, 154, 154, 161, 161, 161, 161, 163, 163, 163, 163, 179, 179, 179, 179, 186, 186, 186, 186, 205, 205, 205, 205, 213, 213, 213, 213, 215, 215, 215, 215, 227, 227, 227, 227, 241, 241, 241, 241, 252, 252, 252, 252, 262, 262, 262, 262, 266, 266, 266, 266, 278, 278, 278, 278, 298, 298, 298, 298, 308, 308, 308, 308, 319, 319, 319, 319, 376, 376, 376, 376, 378, 378, 378, 378, 394, 394, 394, 394, 418, 418, 418, 418, 425, 425, 425, 425, 440, 440, 440, 440, 449, 449, 449, 449, 460, 460, 460, 460, 471, 471, 471, 471, 604, 604, 604, 604, 620, 620, 620, 620, 627, 627, 627, 627, 765, 765, 765, 765, 770, 770, 770, 770, 802, 802, 802, 802, 820, 820, 820, 820, 821, 821, 821, 821, 853, 853, 853, 853, 855, 855, 855, 855, 890, 890, 890, 890, 932, 932, 932, 932]}, "dispersion_cm-1": {"(ζ, 0, 0)": {"ζ = 0": [-27, -27, -27, 0, 0, 0, 7, 7, 37, 37, 38, 51, 51, 51, 56, 56, 56, 56, 57, 57, 66, 66, 66, 66, 69, 71, "…", 896, 896, 902, 917, 922, 922, 929], "ζ = 1/4*": [-34, -26, -22, -18, 16, 17, 22, 24, 30, 41, 41, 47, 52, 53, 53, "…", 904, 919, 921, 926, 929], "ζ = 1/2": [-28, -28, -27, -27, -12, -12, 35, 35, 38, 38, 44, 44, 50, 50, 56, 56, 58, 58, 62, 62, 66, 66, 69, 69, 71, 71, 73, 73, 77, 77, "…", 860, 860, 884, 884, 904, 904, 921, 921, 928, 928]}, "(ζ, ζ, 0)": {"ζ = 0": [-27, -27, -27, 0, 0, 0, 7, 7, 37, 37, 38, 51, 51, 51, 56, 56, 56, 56, 57, 57, 66, 66, 66, 66, 69, 71, "…", 896, 896, 902, 917, 922, 922, 929], "ζ = 1/4*": [-34, -32, -24, -13, -12, 17, 29, 30, 34, 37, 46, 48, 49, 51, 55, "…", 903, 919, 922, 928, 931], "ζ = 3/8*": [-36, -32, -30, -26, -12, -6, 30, 33, 40, 42, 44, 48, 50, 54, 56, "…", 902, 921, 922, 931, 932], "ζ = 1/2": [-34, -34, -32, -32, 3, 3, 28, 28, 43, 43, 48, 48, 54, 54, 56, 56, 62, 62, 64, 64, 67, 67, 72, 72, 73, 73, 74, 74, 77, 77, "…", 859, 859, 883, 883, 902, 902, 922, 922, 932, 932]}, "(ζ, ζ, ζ)": {"ζ = 0": [-27, -27, -27, 0, 0, 0, 7, 7, 37, 37, 38, 51, 51, 51, 56, 56, 56, 56, 57, 57, 66, 66, 66, 66, 69, 71, "…", 896, 896, 902, 917, 922, 922, 929], "ζ = 1/4*": [-34, -34, -28, -19, 15, 22, 24, 35, 38, 40, 42, 45, 52, 54, 54, 57, "…", 901, 921, 924, 930, 932], "ζ = 7/24*": [-35, -33, -30, -17, 9, 21, 25, 34, 39, 40, 43, 46, 52, 54, 54, "…", 899, 924, 925, 931, 932], "ζ = 1/2": [-26, -26, -26, -26, 27, 27, 27, 27, 45, 45, 45, 45, 49, 49, 49, 49, 63, 63, 63, 63, 71, 71, 71, 71, 71, 71, 71, 71, 79, 79, 79, 79, 85, 85, 85, 85, 85, 85, 85, 85, 90, 90, 90, 90, 97, 97, 97, 97, 107, 107, 107, 107, 108, 108, 108, 108, 120, 120, 120, 120, "…", 821, 821, 821, 821, 853, 853, 853, 853, 855, 855, 855, 855, 890, 890, 890, 890, 932, 932, 932, 932]}}, "density_of_states": {"bin_width_cm-1": 50, "percent_of_modes": [3, 15, 12, 10, 9, 8, 4, 5, 7, 4, 0, 0, 5, 0, 0, 4, 5, 4, 2], "percent_imaginary": 2.1}, "mean_frequency_cm-1": null, "zero_point_energy_meV_per_atom": null, "vibrational_entropy_J_per_K_mol_atoms": null, "isochoric_heat_capacity_J_per_K_mol_atoms": null}, "structure": {"cell": {"a": 9.919}, "sites": [["K", "4a", 0.0629, 0.0629, 0.0629], ["K", "4a", 0.2969, 0.2969, 0.2969], ["Zn", "4a", 0.5838, 0.5838, 0.5838], ["Zn", "4a", 0.8483, 0.8483, 0.8483], ["Be", "12b", 0.0378, 0.7288, 0.1274], ["F", "12b", 0.0068, 0.5805, 0.1557], ["F", "12b", 0.0122, 0.8068, 0.26], ["F", "12b", 0.0237, 0.9414, 0.796], ["F", "12b", 0.0758, 0.184, 0.7447]], "relaxed_in": "r²SCAN", "starting_structure": "a measured one from the Crystallography Open Database"}, "ground_state": {"method": "r²SCAN", "program": "our DFT code", "energy_above_hull_meV_per_atom": 10, "magnetic_order": "none"}, "notes_on_the_results": {"notes": ["There are imaginary modes at 4 of the 4 wavevectors that were calculated. The lowest calculated mode is 34i cm⁻¹ at M. It has 88% of its kinetic energy on F. F moves furthest. So the crystal would distort at 0 K, unless zero-point motion prevents it. Heat can make such a structure stable, which harmonic phonons can't show.", "The sums over the modes don't count as values, since they need every mode to be real. With every imaginary mode, which is 2.1% of all, taken as a real one of the same size, the sums over the zone give a mean frequency of 329 cm⁻¹, a zero-point energy of 61.2 meV per atom, and at 298 K an entropy of 26.2 and a heat capacity of 19.5 J/(K·mol of atoms). The lowest gap in the spectrum runs from 325 to 368 cm⁻¹."]}, "run_times": {"this_property": ["Our DFT code, r²SCAN single point, 172 runs: from 18 s (76 atoms, 16 k-points) to 2.6 min (152 atoms, 8 k-points) on 16 vCPUs, summing to 3.3 h.", "Our DFT code, r²SCAN DFPT permittivity and Born charges with their ground state (76 atoms, 3×3×3 k-mesh, further k-points of its own for the field's response): 56 s on 16 vCPUs (Intel Xeon).", "phonopy, phonon spectrum and thermal properties from given force constants (76 atoms): 27 s on 4 vCPUs (Intel Xeon).", "phonopy, phonon density of states from given force constants (76 atoms): 3 s on 4 vCPUs (Intel Xeon).", "phonopy, phonon dispersion from given force constants (76 atoms): 5 s on 4 vCPUs (Intel Xeon).", "Together these used 54 vCPU-hours."]}}